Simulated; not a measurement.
{"formula": "NaFeP2O6F2", "space_group": "P2_1/c", "property": "orbital make-up of the electronic states", "method": {"name": "r²SCAN+U (U = 2.5 eV on Fe), with Löwdin's projections of the states", "program": "our DFT code", "known_error": "In our tests on eleven compounds of Cr to Ni, VASP's U, which acts on other orbitals than our DFT code's, gave the d states 1 to 9 points more of the valence edge, in one made the lowest empty state another band's, and moved the d states' centre up by up to 0.4 eV and the anion's p down by up to 0.6 in the five where those were compared, while another choice of orbitals often changes a share by 10 to 60% of itself."}, "notes": ["Our DFT code projects the states on free atoms' orbitals, made orthogonal by Löwdin's method, and our own script averages over energy, so counts and shares are approximate.", "A shell's centre is the mean energy of the middle 80% of its filled states, over all its element's atoms, and its marks are the means around their 10% and 90% points. Its count includes its share of the bonds, so a formally empty shell has one too.", "What a shell has below the lowest energy that is counted, as in the 2s bands of N, O and F, is left out, so its count can be short.", "Energies are from the valence-band top, and states are counted down to −12 eV. A shell may have gaps between its marks, so its centre is a mean and needn't be a level. Weight in a distant band can pull a mark far out, and the centre too.", "The U lowers the filled states of the shell that it acts on and raises the empty ones, so these figures depend on its size.", "The shares of the highest filled and the lowest empty state are means over any states that are degenerate with them. Those within 0.3 eV can differ, since a flatter band nearby can outweigh that state.", "The rest of the states lies in shells that aren't named, such as most elements' outer s, or in no orbital, as between the atoms. Most metals' empty p shells aren't projected on, so their neighbours' counts and shares take in part of that weight.", "The remaining notes are on the crystal's structure and ground state.", "In our tests on oxides, the gap in r²SCAN with a U missed measured ones by 0.5 eV on average, and was about as often too wide as too narrow.", "r²SCAN+U can choose the wrong magnetic order, or give one to a crystal that really has none."], "structure": {"cell": {"a": 6.473, "b": 14.155, "c": 6.507, "beta": 95.61}, "sites": [["Na", "4e", 0.1874, 0.0788, 0.0048], ["Fe", "4e", 0.2306, 0.6077, 0.8605], ["P", "4e", 0.2545, 0.1068, 0.5228], ["P", "4e", 0.2726, 0.6541, 0.3648], ["O", "4e", 0.0836, 0.1001, 0.6649], ["O", "4e", 0.1903, 0.596, 0.5366], ["O", "4e", 0.1997, 0.7456, 0.8537], ["O", "4e", 0.2408, 0.0348, 0.349], ["O", "4e", 0.2472, 0.6004, 0.1643], ["O", "4e", 0.4638, 0.1146, 0.6457], ["F", "4e", 0.2173, 0.2025, 0.403], ["F", "4e", 0.4856, 0.1596, 0.0763]], "relaxed_in": "r²SCAN+U (U = 2.5 eV on Fe)", "starting_structure": "a calculated one from the Materials Project"}, "values": {"filled_shells": {"Fe 3d": {"electrons_per_atom": 5.6, "centre_eV": -5.68, "lower_mark_eV": -7.5, "upper_mark_eV": -1.8}, "P 3p": {"electrons_per_atom": 1.0, "centre_eV": -5.08, "lower_mark_eV": -7.2, "upper_mark_eV": -2.0}, "O 2p": {"electrons_per_atom": 5.1, "centre_eV": -2.63, "lower_mark_eV": -6.4, "upper_mark_eV": -0.5}, "F 2p": {"electrons_per_atom": 5.5, "centre_eV": -5.06, "lower_mark_eV": -8.0, "upper_mark_eV": -2.7}}, "shares_within_0.3_eV_of_the_valence_band_top_percent": {"O 2p": 94, "Fe 3d": 4, "F 2p": 1, "the rest": 2}, "shares_within_0.3_eV_of_the_conduction_band_bottom_percent": {"Fe 3d": 91, "O 2p": 7, "P 3p": 1, "the rest": 1}, "shares_of_the_highest_filled_state_percent": {"O 2p": 93, "Fe 3d": 4, "F 2p": 1, "the rest": 1}, "shares_of_the_lowest_empty_state_percent": {"Fe 3d": 93, "O 2p": 5, "P 3p": 1, "the rest": 1}}, "ground_state": {"method": "r²SCAN+U", "program": "our DFT code", "energy_above_hull_meV_per_atom": 0, "magnetic_order": "antiferromagnetic"}, "run_times": {"this_property": ["Our DFT code, r²SCAN+U single point with density of states (96 atoms, 3×3×3 k-mesh, 168-point k-mesh for the density of states, spin-polarised): 38 min on 16 vCPUs (AMD EPYC)."]}}